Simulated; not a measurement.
{"formula": "Nb3Ga", "space_group": "Pm-3n", "property": "shifts of the vibrations at Γ with pressure", "method": {"name": "harmonic modes at Γ, from force constants by perturbation theory in r²SCAN, in cells with 2% less and more volume, with the shape and atoms relaxed", "program": "The DFT code, with our own scripts for the modes and their slopes", "known_error": "In our only test on a metal, Sb, the slope was nearly twice the measured one, while in 14 insulators without moments, half of 62 measured slopes, all under 10 cm⁻¹ per GPa, were met within 0.4."}, "notes": ["A Grüneisen parameter is −d ln ν/d ln V, and a slope is that times the frequency over the bulk modulus, both at zero pressure and 0 K.", "A line whose frequency is imaginary or zero is given no shift.", "In our tests, two codes' Grüneisen parameters differed by up to 0.15 for lines above 170 cm⁻¹, and mostly by up to 0.4 for those from 90 to 150, and none under 90 was compared. For a line near 90 cm⁻¹ that pressure softens fast, they were −5.9 and −4.4.", "A negative frequency is an imaginary one.", "The k-points can move a metal's low modes far: in our tests a denser mesh raised one by half in one metal, and made a large imaginary one real in another."], "caution": "Some of these results are doubtful; see the notes after them.", "values": {"highest_mode_slope_cm-1_per_GPa": null, "highest_mode_gruneisen_parameter": null, "least_gruneisen_parameter_of_modes_from_50_cm-1": null, "modes": [{"frequency_cm-1": -73, "symmetry": "T1g", "allowed_in": "neither Raman nor infrared", "gruneisen_parameter": null, "slope_cm-1_per_GPa": null, "kinetic_energy_and_motion": "Nb 100%"}, {"frequency_cm-1": 93, "symmetry": "T2g", "allowed_in": "Raman", "gruneisen_parameter": null, "slope_cm-1_per_GPa": null, "kinetic_energy_and_motion": "Nb 100%"}, {"frequency_cm-1": 109, "symmetry": "T2u", "allowed_in": "neither Raman nor infrared", "gruneisen_parameter": null, "slope_cm-1_per_GPa": null, "kinetic_energy_and_motion": "Nb 66%, Ga 34%"}, {"frequency_cm-1": 139, "symmetry": "T1u", "allowed_in": "infrared", "gruneisen_parameter": null, "slope_cm-1_per_GPa": null, "kinetic_energy_and_motion": "Nb 79%, Ga 21%"}, {"frequency_cm-1": 184, "symmetry": "A2g", "allowed_in": "neither Raman nor infrared", "gruneisen_parameter": null, "slope_cm-1_per_GPa": null, "kinetic_energy_and_motion": "Nb 100%"}, {"frequency_cm-1": 189, "symmetry": "Eg", "allowed_in": "Raman", "gruneisen_parameter": null, "slope_cm-1_per_GPa": null, "kinetic_energy_and_motion": "Nb 100%"}, {"frequency_cm-1": 195, "symmetry": "T2u", "allowed_in": "neither Raman nor infrared", "gruneisen_parameter": null, "slope_cm-1_per_GPa": null, "kinetic_energy_and_motion": "Ga 66%, Nb 34%"}, {"frequency_cm-1": 200, "symmetry": "T1u", "allowed_in": "infrared", "gruneisen_parameter": null, "slope_cm-1_per_GPa": null, "kinetic_energy_and_motion": "Ga 59%, Nb 41%"}], "bulk_modulus_GPa": 171}, "measured": ["Measured: bulk modulus 198 GPa (powder)."], "structure": {"cell": {"a": 5.164}, "sites": [["Nb", "6c", 0.25, 0, 0.5], ["Ga", "2a", 0, 0, 0]], "relaxed_in": "r²SCAN", "starting_structure": "a measured one from the Crystallography Open Database"}, "ground_state": {"method": "r²SCAN", "program": "dft", "energy_above_hull_meV_per_atom": 45, "magnetic_order": "none"}, "notes_on_the_results": {"notes": ["In frozen waves, with the same functional and other k-points, the mode nearest to the one at 73i cm⁻¹ lies at 54i, so that frequency is doubtful.", "If it's really a metal, free electrons largely hide the infrared lines.", "An imaginary frequency means that in r²SCAN the crystal would distort along that vibration. Moving the atoms along the vibration at 73i cm⁻¹ would lower the space group to P4_2/m, R-3 or C2/c, or further, depending on how its components are combined.", "No shift counts as a value, since the structure is unstable as calculated.", "Its harmonic spectrum, by frozen waves, has a mode of 54i cm⁻¹ at Γ, so the crystal may distort at 0 K, and all of this is for the undistorted structure."]}, "run_times": {"this_property": ["r²SCAN relaxation in a fixed cell, 3 runs (8 atoms, 686 k-points, 1 step): 11 to 15 s each on 4 vCPUs (AMD EPYC), summing to 40 s.", "r²SCAN DFPT Γ-point phonons with their ground state, 3 runs (8 atoms, 686 k-points): 2.3 to 2.6 min each on 16 vCPUs (AMD EPYC), summing to 7.2 min.", "Together these used 2.0 vCPU-hours."]}}